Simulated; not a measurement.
{"formula": "MgCr2Sb2(PO4)4", "space_group": "P-1", "property": "refractive index and optical absorption", "method": {"name": "r²SCAN+U by independent particles, moved to HSE06's gap, without excitons, local fields, phonons or spin–orbit coupling", "program": "dft", "known_error": "We have no test on magnets, and in our tests on 54 other crystals with direct gaps over 1.2 eV, it missed the refractive index measured below the gap by 3% on average."}, "notes": ["In a magnet one shift for all transitions is crude, and those within an ion's own shell, which colour many such crystals, are missing. If p, d or f levels of Sb form a band edge, spin–orbit coupling mixes them, which can brighten a weak or forbidden transition, though not one that parity forbids, and can shrink the spread between polarisations.", "The onsets share the error of HSE06's gap. In our tests on 44 magnetic insulators of 3d metals, HSE06 missed the measured gap, mostly an edge of absorption, by 0.7 eV on average, and was usually too wide.", "Coordinates of k are in the reciprocal axes of the conventional cell.", "The remaining notes are on the crystal's structure and ground state.", "In our tests on oxides, the gap in r²SCAN with a U missed measured ones by 0.5 eV on average, and was about as often too wide as too narrow.", "r²SCAN+U can choose the wrong magnetic order, or give one to a crystal that really has none."], "caution": "The crystal's structure or ground state is in some doubt; see the notes after the results.", "structure": {"cell": {"a": 4.815, "b": 6.451, "c": 11.058, "alpha": 83.92, "beta": 88.45, "gamma": 89.41}, "sites": [["Mg", "1a", 0, 0, 0], ["Cr", "2i", 0.1021, 0.7893, 0.3097], ["Sb", "2i", 0.4928, 0.6674, 0.7808], ["P", "2i", 0.0449, 0.2599, 0.3946], ["P", "2i", 0.4056, 0.1862, 0.8683], ["O", "2i", 0.0876, 0.2291, 0.5284], ["O", "2i", 0.1882, 0.463, 0.3314], ["O", "2i", 0.204, 0.0981, 0.3222], ["O", "2i", 0.2681, 0.738, 0.6319], ["O", "2i", 0.2663, -0.0208, 0.843], ["O", "2i", 0.2802, 0.2349, -0.0101], ["O", "2i", 0.322, 0.3544, 0.7639], ["O", "2i", 0.2727, 0.8257, 0.1344]], "relaxed_in": "r²SCAN+U (U = 1 eV on Cr)", "starting_structure": "a calculated one from the Materials Project"}, "values": {"refractive_index_at_long_wavelengths": 1.75, "electronic_permittivity": 3.05, "refractive_index_at_589_nm": 1.78, "refractive_index_at_589_nm_by_polarisation": {"at 39° from c": 1.73, "at 44° from a": 1.79, "at 20° from b": 1.81}, "birefringence_at_long_wavelengths": 0.074, "birefringence_at_589_nm": 0.084, "abbe_number": 35, "onset_of_direct_absorption_at_1_per_μm_eV": 3.65, "onset_above_band_gap_eV": 0.16, "onset_of_direct_absorption_at_10_per_μm_eV": 5.75, "direct_absorption_at_589_nm_per_μm": 0, "efficiency_of_an_ideal_solar_cell_0.5_μm_thick_by_direct_absorption_percent": 0.7}, "ground_state": {"method": "r²SCAN+U", "program": "dft", "energy_above_hull_meV_per_atom": 123, "magnetic_order": "ferromagnetic", "kind_of_order_is_decided_in_this_method": false}, "notes_on_the_results": {"notes": ["Every transition is moved up by 1.21 eV, which makes the least direct gap 3.56 eV, as in HSE06. The band gap in HSE06 is 3.49 eV, and without phonons nothing is absorbed between the two.", "The transition across r²SCAN+U's least direct gap, at a point near k = (0.44, 0.02, 0.22), is weak: its Kane energy 2|p|²/m is 0.03 eV, as a mean over polarisations. That is summed over the 2 transitions within about 0.03 eV of the lowest. No transition at that point up to 3.0 eV higher has a mean Kane energy of 1 eV.", "Some polarisation reaches 1 per μm at 3.60 eV, and at 4.73 eV all of them do, a spread of 1.13 eV. The first polarisation lies at 42° from b and the last at 40° from a, 45° apart. In between, the strongest absorption falls back to 1.4 per μm, at 4.34 eV.", "Up to 11 eV, the mean ε₂, smoothed by 0.1 eV, has peaks of 2.0 at 6.8 eV and 2.8 at 8.1 eV.", "The remaining notes are on the crystal's structure and ground state.", "The magnetic order is undecided, since the lowest states are too close to rank with confidence."]}, "run_times": {"this_property": ["HSE06 single point with band energies (25 atoms, 24 k-points, bands at 10 k-points, spin-polarised): 81 s on 16 vCPUs (Intel Xeon).", "r²SCAN+U single point with independent-particle optics (25 atoms, 120 k-points, 60-point k-mesh for the optics, 180 bands, k·p interpolation between the k-points, spin-polarised): 78 s on 16 vCPUs (AMD EPYC).", "r²SCAN+U single point with independent-particle optics (25 atoms, 120 k-points, 1 k-point for the optics, 46 empty bands, spin-polarised): 72 s on 16 vCPUs (AMD EPYC).", "Together these used 62 vCPU-minutes."]}}